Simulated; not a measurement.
{"formula": "MoTe2", "space_group": "R3m", "property": "point defect", "of": {"defect": "Te on Mo's site"}, "method": {"name": "DD-RSH-CAM supercell at one k-point, with the atoms held where r²SCAN+rVV10 left them after a search in PBEsol, and corrected for its size", "program": "VASP 6.6.1, with our DFT code for the band gap and the permittivities, and pydefect 0.10.1 for the correction", "known_error": "This sort of defect wasn't checked systematically, but donors' levels deeper than 0.1 eV were 0.4 eV from measured ones on average, and anion vacancies' 0.2 eV."}, "notes": ["Charges from +2 to −4 were calculated, in a supercell of 48 atoms whose images lie 10.8 Å apart. There, at one mean-value k-point, away from Γ, VASP relaxed 27 defect structures with PBEsol, and then, with r²SCAN+rVV10, the best at each charge that the defect held. A relaxation stops, often at its first step in the second functional, once it is predicted to gain under 4 meV more in the first or 8 meV in the second, and that gain is counted. One that runs out of steps may have up to 50 meV left. The size correction (after Kumagai and Oba) uses a static permittivity of 9 to 20 by axis.", "Only the nearest neighbours are listed, so longer bonds may be left out.", "The remaining notes are on the crystal's structure and ground state.", "Without spin–orbit coupling, a narrow gap in r²SCAN+rVV10 of a compound of Sb, Te, Hg or Tl can be too wide as well as too narrow."], "caution": "Some of these results are doubtful; see the notes after them.", "structure": {"cell": {"a": 3.546, "c": 21.336}, "sites": [["Mo", "3a", 0, 0, 0], ["Te", "3a", 0, 0, 0.2494], ["Te", "3a", 0, 0, 0.4174]], "relaxed_in": "r²SCAN+rVV10", "starting_structure": "a calculated one from the Alexandria database"}, "values": {"host_band_gap_eV": 1.18, "stable_charges": null, "transition_levels": [{"charges": "+1/-1", "above_valence_band_eV": null, "below_conduction_band_eV": null}, {"charges": "-1/-3", "above_valence_band_eV": null, "below_conduction_band_eV": null}]}, "ground_state": {"method": "r²SCAN+rVV10", "program": "our DFT code", "energy_above_hull_meV_per_atom": 0, "magnetic_order": "none"}, "notes_on_the_results": {"notes": ["VASP then ran DD-RSH-CAM on six of the defect's structures and on the perfect cell, with the atoms held. Those are the states that were stable in r²SCAN or might become so, and the hybrid hasn't tested any other charge. The valence-band top is the perfect cell's highest level, moved by r²SCAN's step from its k-point to the true top, and the gap of 1.2 eV is DD-RSH-CAM's by our DFT code. These values leave out spin–orbit coupling, which narrows the ground state's gap by 0.02 eV. DD-RSH-CAM's share of exact exchange falls from 100% at short range to 6% at long range, which is the inverse of the crystal's electronic permittivity, and is half way between at 0.4 Å. Where a band edge is made of d levels whose shell isn't full, DD-RSH-CAM's gap can be far too wide: by 1 to 3 eV in the monoxides from MnO to NiO (Liu et al., 2020, J. Phys.: Condens. Matter 32, 015502). In our tests it is 0.7 eV too wide in TiO₂, whose shell is empty, and in LiCoO₂, whose cobalt has no moment, it is 6.5 eV where HSE06 gives 4.2.", "At a charge of 0 and −2 it was run only without spin, between two states that have spin. So a lower state there may have been missed, and the level that skips it isn't settled.", "A carrier is widely spread in the hybrid. In so small a cell its exchange with itself and the size correction then make its level too deep, so that isn't settled.", "As the Fermi level rises through the gap, the defect's charge seems to go from +1 to −1, then −3. (+1/−1) isn't settled, and came out 0.32 eV above the valence-band top and 0.86 eV below the conduction-band bottom. It takes more than one electron at once, but there the charge 0 lies 0.06 eV higher, so near that a negative U isn't shown. (−1/−3) isn't settled, and came out 1.10 eV above the valence-band top and 0.08 eV below the conduction-band bottom. It takes more than one electron at once (negative U), and there the charge −2 lies 0.12 eV higher.", "Counting from the valence-band top, the study from r²SCAN+rVV10's energies, in HSE06's gap of 1.2 eV, has (0/−1) at 0.58 eV; (−1/−2) at 1.08 eV. That puts (0/−1) 0.67 eV and (−1/−2) 0.17 eV below HSE06's conduction-band bottom.", "At a charge of +1, with one unpaired electron and 68% of the atoms' spin on six Mo and two Te, it has 5 Te at 2.83 to 3.35 Å and 2 Mo at 2.92 Å, where Mo had 6 Te at 2.72 Å (of which 1 Te is now 3.48 Å away), and lies 0.9 Å off the site. At a charge of −1, with one unpaired electron and 68% of the atoms' spin on five Mo, it has 6 Te at 2.83 to 3.37 Å and 2 Mo at 3.04 Å, where Mo had 6 Te at 2.72 Å, and lies 0.7 Å off the site. At a charge of −3, with one unpaired electron and 68% of the atoms' spin on six Mo, it has 5 Te at 2.83 to 3.45 Å and 2 Mo at 2.98 Å, where Mo had 6 Te at 2.72 Å (of which 1 Te is now 3.46 Å away), and lies 0.8 Å off the site.", "At a charge of −3 a carrier has a wide orbital, which in so small a cell gains up to 0.12 eV too much by exchange with itself, so it may be bound that much less.", "At a charge of +1, −1 and −3 the host's own atoms have taken moments in the hybrid, which the runs without spin lack. That can make it far too stable, so these levels and energies can't be trusted. That near the conduction-band bottom, and at so high a charge, (−1/−3) may not lie in the gap at all, given the error of the correction for the cell's size. Not every starting structure settled in the search for a distortion that traps a hole at a charge of −2, so a lower state at a charge of −1 may have been missed."]}, "run_times": {"this_property": ["Our DFT code, r²SCAN DFPT permittivity and Born charges with their ground state (3 atoms, 338 k-points, further k-points of its own for the field's response): 20 s on 4 vCPUs (AMD EPYC).", "Our DFT code, RPA@r²SCAN dielectric matrix at one q-point with its ground state (3 atoms, 16 k-points, 695 empty bands, 150 eV screening cutoff): 8 s on 4 vCPUs (AMD EPYC).", "Our DFT code, DD-RSH-CAM single point, 2 runs (3 atoms, 256 k-points): 26 to 37 s each on 16 vCPUs (AMD EPYC).", "Our DFT code, DD-RSH-CAM's screened stand-in single point with band energies (3 atoms, 256 k-points, bands at 4 k-points): 60 s on 16 vCPUs (AMD EPYC).", "Our DFT code, r²SCAN single point, 2 runs (3 atoms): 6 s (196 k-points) and 7 s (578 k-points) on 4 vCPUs (AMD EPYC).", "Our DFT code, r²SCAN single point with band energies, 3 runs (3 atoms): from 7 s (196 k-points, bands at 95 k-points) to 7 s (256 k-points, bands at 4 k-points) on 4 vCPUs (AMD EPYC), summing to 21 s.", "Our DFT code, HSE06 single point with band energies (3 atoms, 256 k-points, bands at 4 k-points): 49 s on 16 vCPUs (AMD EPYC).", "Our DFT code, r²SCAN DFPT Γ-point phonons, permittivity and Born charges with their ground state (3 atoms, 338 k-points, further k-points of its own for the field's response): 42 s on 4 vCPUs (AMD EPYC).", "pydefect, finite-size charge corrections, 33 runs: 2 to 4 s each on 4 vCPUs, summing to 85 s.", "Its runs, timed or not, include those on the perfect crystal, and the semilocal search for the defect's structures."]}}